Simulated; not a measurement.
{"formula": "Rb2TiSeS2", "space_group": "Cmcm", "property": "refractive index and optical absorption", "method": {"name": "r²SCAN+rVV10 by independent particles, moved to HSE06's gap, without excitons, local fields, phonons or spin–orbit coupling", "program": "dft", "known_error": "In our tests on 54 crystals with direct gaps over 1.2 eV, it missed the refractive index measured below the gap by 3% on average, while Abbe numbers were about a quarter too high, and absorption near the edge was often only half the measured."}, "notes": ["The onsets share the error of HSE06's gap. In our tests on 150 semiconductors to which it gave 1 to 4 eV, HSE06 missed the measured gap by 0.3 eV on average, and was up to about 1 eV too narrow in ionic ones.", "Coordinates of k are in the reciprocal axes of the conventional cell.", "The remaining notes are on the crystal's structure and ground state.", "The gap in r²SCAN+rVV10 is typically 20 to 30% too narrow, by our tests."], "caution": "The crystal's structure or ground state is in some doubt; see the notes after the results.", "values": {"refractive_index_at_long_wavelengths": 2.28, "electronic_permittivity": 5.22, "refractive_index_at_589_nm": 2.79, "refractive_index_at_589_nm_by_polarisation": {"along a": 2.3, "along b": 2.5, "along c": 3.57}, "birefringence_at_long_wavelengths": 0.297, "birefringence_at_589_nm": 1.275, "abbe_number": null, "onset_of_direct_absorption_at_1_per_μm_eV": 2.05, "onset_above_band_gap_eV": 0.03, "onset_of_direct_absorption_at_10_per_μm_eV": 2.23, "direct_absorption_at_589_nm_per_μm": 2.9, "efficiency_of_an_ideal_solar_cell_0.5_μm_thick_by_direct_absorption_percent": 21.4}, "structure": {"cell": {"a": 11.843, "b": 8.968, "c": 6.497}, "sites": [["Rb", "8g", 0.1584, 0.1719, 0.25], ["Ti", "4c", 0, 0.5772, 0.25], ["Se", "4c", 0, 0.8401, 0.25], ["S", "8e", 0.3639, 0, 0]], "relaxed_in": "r²SCAN+rVV10", "starting_structure": "a guess, made by putting other elements into another crystal's structure, and relaxing or resizing it with learned potentials"}, "ground_state": {"method": "r²SCAN+rVV10", "program": "dft", "energy_above_hull_meV_per_atom": 0, "magnetic_order": "none"}, "notes_on_the_results": {"notes": ["Every transition is moved up by 0.65 eV, which makes the least direct gap 2.03 eV, as in HSE06. That is also its band gap.", "The transition across r²SCAN+rVV10's least direct gap, at the zone-boundary point k = (1, 0, 0), is weak: its Kane energy 2|p|²/m is 0.47 eV, as a mean over polarisations (0.00 along a, 0.00 along b and 1.4 along c). The first transition at that point whose mean Kane energy is 1 eV or more lies 0.90 eV higher.", "Some polarisation reaches 1 per μm at 2.03 eV, and at 2.98 eV all of them do, a spread of 0.95 eV. By axis, it is first reached at 2.45 eV along a, 2.98 eV along b and 2.03 eV along c.", "Up to 9 eV, the mean ε₂, smoothed by 0.1 eV, has 5 peaks, of which the lowest in energy and the most prominent are 2.4 at 2.3 eV, 6.2 at 3.7 eV, 6.0 at 5.5 eV and 4.9 at 7.2 eV.", "Light of 589 nm lies above the direct gap, so the index there is the real part of a complex one, which we haven't tested and which can change fast with the wavelength. The mean index doesn't rise from 656 nm to 486, where it is 2.55 and 2.43, so it has no Abbe number.", "The mean indices, the absorption, its onsets and the efficiency are from n and k averaged over the three principal polarisations, whose permittivities are the eigenvalues of the complex tensor. The electronic permittivity is the mean of those eigenvalues in the static limit, and so needn't be the mean index squared. At 589 nm the three polarisations have indices of 2.30, 2.50 and 3.57, and coefficients 4πk/λ of under 0.01, under 0.01 and 8.7 per μm. Where the polarisations differ much, a real film or powder can be far from their mean, depending on its grains' size and orientation.", "Sunlight (AM1.5G) offers 14.0 mA/cm² above the band gap of 2.03 eV, of which a film 500 nm thick on a mirror, with no reflection at its front, absorbs 13.5. With only the radiative loss of a perfect absorber with that gap, a film's efficiency would be 21.4%.", "The remaining notes are on the crystal's structure and ground state.", "Learned potentials relaxed some other structures of this formula and put them higher, and DFT didn't calculate them, so one may still be lower."]}, "run_times": {"this_property": ["HSE06 single point with band energies (12 atoms, 54 k-points, bands at 4 k-points): 35 s on 16 vCPUs (Intel Xeon).", "r²SCAN+rVV10 single point with independent-particle optics (12 atoms, 75 k-points, 130 bands, k·p interpolation between the k-points): 1.7 min on 4 vCPUs (Intel Xeon).", "r²SCAN+rVV10 single point with independent-particle optics (12 atoms, 75 k-points, 1 k-point for the optics, 30 empty bands): 44 s on 4 vCPUs (Intel Xeon).", "Together these used 19 vCPU-minutes."]}}